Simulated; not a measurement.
{"formula": "Li3NdSb2", "space_group": "P-3m1", "property": "Bader charges", "method": {"name": "r²SCAN, with Bader's analysis of the density", "program": "our DFT code", "known_error": "In our tests on ten compounds of lanthanides with 4f in the core, our DFT code's charge on the lanthanide was 0.03 to 0.08 e higher than VASP's, and no other element's differed by more."}, "notes": ["A Bader charge is not an oxidation state: in a salt it's usually smaller, and in an alloy it also counts how the atoms share the space.", "Our own script averages the atoms' charges, and gives any maximum of the density on a bond between two like atoms of a non-metal or metalloid to those atoms.", "Electrons between the atoms, as in an electride, count as an atom's unless the density has a maximum there.", "The values leave out spin–orbit coupling.", "The remaining notes are on the crystal's structure and ground state.", "Nd is calculated as trivalent, with its 4f electrons held in the core, so their moment and levels are left out. Its PAW file is pslibrary's, regenerated with an added f projector that was set by agreement with VASP.", "The ground state's values with spin–orbit coupling are our DFT code's without it, plus the changes that VASP finds in r²SCAN, since our DFT code can't add it with our PAW files that hold 4f electrons in the core."], "caution": "The crystal's structure or ground state is in some doubt; see the notes after the results.", "structure": {"cell": {"a": 4.592, "c": 7.353}, "sites": [["Li", "1a", 0, 0, 0], ["Li", "2d", "1/3", "2/3", 0.1451], ["Nd", "1b", 0, 0, 0.5], ["Sb", "2d", "1/3", "2/3", 0.7556]], "relaxed_in": "r²SCAN", "starting_structure": "a calculated one from the Materials Project"}, "values": {"mean_charges_e": {"Li": 0.86, "Nd": 1.61, "Sb": -2.1}, "mean_basin_volumes_Å3": {"Li": 3.9, "Nd": 22.4, "Sb": 50.1}}, "ground_state": {"method": "r²SCAN", "program": "our DFT code", "energy_above_hull_meV_per_atom": 0, "magnetic_order_without_4f_moments": "none"}, "notes_on_the_results": {"notes": ["The remaining notes are on the crystal's structure and ground state.", "The ground state's bands, in r²SCAN, touch or overlap only slightly, and that functional can close a real gap."]}, "run_times": {"this_property": ["Our DFT code, r²SCAN single point with Bader charges (6 atoms, 847 k-points): 13 s on 4 vCPUs (AMD EPYC)."]}}